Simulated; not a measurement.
{"series": "the step X–H → bare X + H in a nearby bond, in a cell of charge +1 (X is the site's own atom), at the dangling bonds in a stack of HfO₂/SiO₂ on Si₀.₇₅Ge₀.₂₅(001)", "what_changes": "the site", "about": "These values are gathered from the members' own records, and the series may have further members that aren't given here. A pair of members is compared in the methods that have both. The methods disagree on it if two put it in opposite orders, each by more than any stated margin, and it's otherwise too close to tell if one is within that margin. Signs are counted likewise. A percentage is null where the mean size is within the margin. Agreement between methods doesn't show that they're right.", "quantities": [{"quantity": "the reverse barrier, in eV", "methods_and_checks": ["Plane-wave PAW DFT, with waves that fade out about a cutoff of 510 eV and end at 561, the one k-point (¼, ¼, ¼) and 0.01 eV of Gaussian smearing. A learned potential proposed each route, and r²SCAN and HSE06 each relaxed its ends and its elastic band, unless a member's note says otherwise. The other hybrids are single points on HSE06's path, and the other functionals on r²SCAN's. Each member has its own lowest route, so the partner atoms can differ, as well as what the series changes. A route has a start and an end. Each is this route's own local minimum, with the reactants or the products side by side, and their lowest form can lie well under it. Against 10 measured activation energies of H₂'s reaction with dangling bonds and of the H's loss, with zero-point terms, HSE06 was 0.35 eV off on average (16% of their size). That missed our marks, but beat predicting no change between like cases. The others' mean misses were: HISS 0.36 eV (17%), r²SCAN 0.39 eV (18%). At the Si and Ge of a channel, its barriers counted from H₂ in the gas were on average 0.33 eV too low (21%), and its energies to free an H atom 0.48 eV too high (18%). Some of the measured barriers count from H₂ dissolved in the oxide, which could move that first error by 0.1 eV (6%) either way. Those are all in Si, SiGe, SiC or SiO₂, and no other material's, passivant's or step's energy was checked. For HfO₂/SiO₂ on Si₀.₇₅Ge₀.₂₅(001), the HSE06 barrier for holes from amorphous HfO₂ into amorphous SiO₂, as a mean over its interfaces, is 0.54 eV (53%) under the median of 2 laboratories' measurements. "], "members": [{"member": "a dangling bond on Si, backed by one Ge, one O and one Si, at H102, 0.6 Å into the Si₀.₇₅Ge₀.₂₅ from interface 1, the upper (001) face of Si₀.₇₅Ge₀.₂₅ under SiO₂", "HSE06": 0.79, "HISS": 0.91, "r²SCAN": 0.76}, {"member": "a dangling bond on Si, backed by two Ge and one O, at H114, 0.4 Å into the Si₀.₇₅Ge₀.₂₅ from interface 4, the lower (001) face of Si₀.₇₅Ge₀.₂₅ under SiO₂", "note": "In r²SCAN H290 ends on Si1 alone, and not midway in a bond. The two paths differ in whether Ge10–H290 changes, so some of the functionals' spread may come from that.", "HSE06": 1.0, "HISS": 1.13, "r²SCAN": 1.08}, {"member": "a dangling bond on Si, backed by two Ge and one Si, at H116, 0.6 Å into the Si₀.₇₅Ge₀.₂₅ from interface 4, the lower (001) face of Si₀.₇₅Ge₀.₂₅ under SiO₂", "HSE06": 0.74, "HISS": 0.83, "r²SCAN": 0.73}, {"member": "a dangling bond on Si, backed by two Si and one Ge, at H104, 0.4 Å into the Si₀.₇₅Ge₀.₂₅ from interface 1, the upper (001) face of Si₀.₇₅Ge₀.₂₅ under SiO₂", "note": "In r²SCAN another route's end, with the products placed otherwise, lies 0.49 eV under this one's, so the barrier from there is that much higher.", "HSE06": 0.58, "HISS": 0.75, "r²SCAN": 0.48}], "agreement": {"margin": 0.05, "all methods": {"on_each_member's_sign": {"agree": 4, "disagree": 0}, "on_each_pair's_order": {"agree": 5, "disagree": 0, "too_close_to_tell": 1}}, "HISS against HSE06": {"on_each_member's_sign": {"agree": 4, "disagree": 0}, "on_each_pair's_order": {"agree": 5, "disagree": 0, "too_close_to_tell": 1}, "mean_difference": 0.127, "mean_absolute_difference_as_percent_of_the_mean_size": 16.4, "mean_absolute_difference_in_changes_between_members_as_percent_of_their_mean_size": 19.1}, "r²SCAN against HSE06": {"on_each_member's_sign": {"agree": 4, "disagree": 0}, "on_each_pair's_order": {"agree": 5, "disagree": 0, "too_close_to_tell": 1}, "mean_difference": -0.015, "mean_absolute_difference_as_percent_of_the_mean_size": 7.1, "mean_absolute_difference_in_changes_between_members_as_percent_of_their_mean_size": 42.7}}}, {"quantity": "the top's height over the separated reactants, with the site neutral, any molecule in the gas and any carrier at the band edge of Si₀.₇₅Ge₀.₂₅, in eV", "methods_and_checks": ["Plane-wave PAW DFT, with waves that fade out about a cutoff of 510 eV and end at 561, the one k-point (¼, ¼, ¼) and 0.01 eV of Gaussian smearing. A learned potential proposed each route, and r²SCAN and HSE06 each relaxed its ends and its elastic band, unless a member's note says otherwise. The other hybrids are single points on HSE06's path, and the other functionals on r²SCAN's. Each member has its own lowest route, so the partner atoms can differ, as well as what the series changes. A route has a start and an end. Each is this route's own local minimum, with the reactants or the products side by side, and their lowest form can lie well under it. Against 10 measured activation energies of H₂'s reaction with dangling bonds and of the H's loss, with zero-point terms, HSE06 was 0.35 eV off on average (16% of their size). That missed our marks, but beat predicting no change between like cases. The others' mean misses were: HISS 0.36 eV (17%), r²SCAN 0.39 eV (18%). At the Si and Ge of a channel, its barriers counted from H₂ in the gas were on average 0.33 eV too low (21%), and its energies to free an H atom 0.48 eV too high (18%). Some of the measured barriers count from H₂ dissolved in the oxide, which could move that first error by 0.1 eV (6%) either way. Those are all in Si, SiGe, SiC or SiO₂, and no other material's, passivant's or step's energy was checked. For HfO₂/SiO₂ on Si₀.₇₅Ge₀.₂₅(001), the HSE06 barrier for holes from amorphous HfO₂ into amorphous SiO₂, as a mean over its interfaces, is 0.54 eV (53%) under the median of 2 laboratories' measurements. "], "members": [{"member": "a dangling bond on Si, backed by one Ge, one O and one Si, at H102, 0.6 Å into the Si₀.₇₅Ge₀.₂₅ from interface 1, the upper (001) face of Si₀.₇₅Ge₀.₂₅ under SiO₂", "HSE06": 2.73, "HISS": 2.79, "r²SCAN": 2.85}, {"member": "a dangling bond on Si, backed by two Ge and one O, at H114, 0.4 Å into the Si₀.₇₅Ge₀.₂₅ from interface 4, the lower (001) face of Si₀.₇₅Ge₀.₂₅ under SiO₂", "note": "In r²SCAN H290 ends on Si1 alone, and not midway in a bond. The two paths differ in whether Ge10–H290 changes, so some of the functionals' spread may come from that.", "HSE06": 2.9, "HISS": 2.95, "r²SCAN": 3.01}, {"member": "a dangling bond on Si, backed by two Ge and one Si, at H116, 0.6 Å into the Si₀.₇₅Ge₀.₂₅ from interface 4, the lower (001) face of Si₀.₇₅Ge₀.₂₅ under SiO₂", "HSE06": 2.58, "HISS": 2.64, "r²SCAN": 2.72}, {"member": "a dangling bond on Si, backed by two Si and one Ge, at H104, 0.4 Å into the Si₀.₇₅Ge₀.₂₅ from interface 1, the upper (001) face of Si₀.₇₅Ge₀.₂₅ under SiO₂", "note": "In r²SCAN another route's end, with the products placed otherwise, lies 0.49 eV under this one's, so the barrier from there is that much higher.", "HSE06": 2.53, "HISS": 2.6, "r²SCAN": 2.56}], "agreement": {"margin": 0.05, "all methods": {"on_each_member's_sign": {"agree": 4, "disagree": 0}, "on_each_pair's_order": {"agree": 5, "disagree": 0, "too_close_to_tell": 1}}, "HISS against HSE06": {"on_each_member's_sign": {"agree": 4, "disagree": 0}, "on_each_pair's_order": {"agree": 5, "disagree": 0, "too_close_to_tell": 1}, "mean_difference": 0.06, "mean_absolute_difference_as_percent_of_the_mean_size": 2.2, "mean_absolute_difference_in_changes_between_members_as_percent_of_their_mean_size": 4.8}, "r²SCAN against HSE06": {"on_each_member's_sign": {"agree": 4, "disagree": 0}, "on_each_pair's_order": {"agree": 5, "disagree": 0, "too_close_to_tell": 1}, "mean_difference": 0.1, "mean_absolute_difference_as_percent_of_the_mean_size": 3.7, "mean_absolute_difference_in_changes_between_members_as_percent_of_their_mean_size": 27.0}}}]}